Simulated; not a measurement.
{"formula": "YWN3", "space_group": "P2_1/m", "property": "point defect", "of": {"defect": "interstitial H"}, "method": {"name": "r²SCAN supercell at one k-point, searched from several starting structures in PBEsol, corrected for its size, and set against HSE06's band edges", "program": "VASP 6.6.1, with our DFT code for the band edges and the permittivity, and pydefect 0.10.1 for the correction", "known_error": "Hydrogen's levels were 0.07 eV from measured ones on average in eight semiconductors; formation energies were 0.5 eV off for Schottky and Frenkel pairs, nearly all in halides, and a like calculation of neutral oxygen vacancies was 0.8 eV off."}, "notes": ["Charges from +1 to −1 were calculated, in a supercell of 80 atoms whose images lie 10.9 Å apart. There, at one mean-value k-point, away from Γ, VASP relaxed eleven defect structures with PBEsol, and then, with r²SCAN, the best at each charge that the defect held. A relaxation stops, often at its first step in the second functional, once it is predicted to gain under 4 meV more in the first or 8 meV in the second, and that gain is counted. One that runs out of steps may have up to 50 meV left. The size correction (after Kumagai and Oba) uses a static permittivity of 13 to 24 by axis.", "The remaining notes are on the crystal's structure and ground state.", "The gap in r²SCAN is typically 20 to 30% too narrow, by our tests."], "caution": "Some of these results are doubtful; see the notes after them.", "structure": {"cell": {"a": 5.714, "b": 3.633, "c": 7.924, "beta": 108.28}, "sites": [["Y", "2e", 0.2015, 0.25, 0.3998], ["W", "2e", 0.3847, 0.25, 0.8197], ["N", "2e", 0.0728, 0.25, 0.6539], ["N", "2e", 0.5612, 0.25, 0.6637], ["N", "2e", 0.6324, 0.25, 0.0904]], "relaxed_in": "r²SCAN", "starting_structure": "a calculated one from the Materials Project"}, "values": {"host_band_gap_eV": 2.39, "stable_charges": [1, 0, -1], "transition_levels": [{"charges": "+1/0", "above_valence_band_eV": 2.36, "below_conduction_band_eV": 0.02, "kind": "shallow donor"}, {"charges": "0/-1", "above_valence_band_eV": 2.37, "below_conduction_band_eV": 0.01}], "formation_energy_with_fermi_level_at_valence_band_top_eV": {"+1": -0.99, "0": 1.37, "-1": 3.74}, "formation_energy_with_fermi_level_in_mid_gap_eV": 0.2, "growth_for_these_energies": {"favours_the_defect": "most", "chemical_potentials_from_elements_at_0_K_eV": {"H": -0.71}, "in_equilibrium_with": ["H₂ gas at 1000 K and 1 bar"]}}, "ground_state": {"method": "r²SCAN", "program": "our DFT code", "energy_above_hull_meV_per_atom": 36, "magnetic_order": "none"}, "notes_on_the_results": {"notes": ["Aligned by the mean electrostatic potential, HSE06's valence-band top lies 0.42 eV below r²SCAN's, and its conduction-band bottom 0.27 eV above r²SCAN's, whose gap is 1.70 eV with the supercell's settings. These values leave out spin–orbit coupling, which hardly changes the ground state's gap. Unless it is said below, a deep level stays put while those edges move, so its depth changes by that edge's shift.", "The level (+1/0) is shallow: no deeper state of its electron was found by a search that began in PBEsol, and a hydrogen-like model with a calculated band mass of 0.62 free-electron masses binds it by roughly 0.025 eV.", "At a charge of +1, it has 1 N at 1.01 Å. At a charge of −1, it has 1 Y at 2.18 Å.", "H₂ is taken as no richer than at 1000 K and 1 bar, and all else is at 0 K. With the Fermi level less than 0.99 eV above the valence-band top its energy is below zero, so it would form until it had pushed the Fermi level back.", "The level (0/−1) lies so near the conduction-band bottom that the charge −1 may not be stable. Only its likeliest places were calculated, so a lower one may have been missed. Only the nearest neighbours are listed, so longer bonds may be left out.", "The remaining notes are on the crystal's structure and ground state.", "The crystal lies 36 meV per atom above another structure of this formula, one from our own calculations in space group Pnma."]}, "run_times": {"this_property": ["Our DFT code, r²SCAN single point (10 atoms, 60 k-points): 7 s on 4 vCPUs (AMD EPYC).", "Our DFT code, HSE06 single point with band energies (10 atoms, 60 k-points, bands at 1 k-point): 62 s on 16 vCPUs (AMD EPYC).", "Our DFT code, r²SCAN single point with band energies (10 atoms, 120 k-points, bands at 4 k-points): 9 s on 4 vCPUs (AMD EPYC).", "Our DFT code, r²SCAN DFPT Γ-point phonons, permittivity and Born charges with their ground state (10 atoms, 96 k-points, further k-points of its own for the field's response): 36 s on 16 vCPUs (AMD EPYC).", "pydefect, finite-size charge corrections, 13 runs: 2 to 5 s each on 4 vCPUs, summing to 39 s.", "Its runs, timed or not, include those on the perfect crystal, and any on an element, but not those behind its hull of competing phases."]}}